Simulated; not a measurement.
{"material": "amorphous Ge₂₅Si₈Te₄₀.₉Se₂₆.₁", "family": "chalcogenide glasses", "design": {"Ge": 25, "As": 0, "Sb": 0, "Si": 8, "Ga": 0, "chalcogens": {"Te": 61, "Se": 39}}, "nominal_atomic_percent": {"Ge": 25, "Si": 8, "Te": 40.87, "Se": 26.13}, "method": "A learned potential (a NEP fitted to r²SCAN-D3) cooled 16 melts of about 400 atoms from 1400 K at 0.5 K/ps in LAMMPS. The melts were cooled under 0.1 GPa, which was then released. The densities and neighbours are the potential's, at 300 K, over the 16 that stayed amorphous. The mean coordination counts an atom's neighbours, which lie within 1.18 times the sum of the covalent radii. The neighbours are counted in the same way. The rest are means over small cells, which the potential quenched faster. r²SCAN-D3 in the DFT code relaxed the atoms without spin, in a cell whose volume the potential had set, and HSE06 was run on the result. A gap lies between a cell's highest filled and lowest empty levels at Γ. The gap without tail states leaves about four orbitals per hundred atoms out of each band. The formation energy is from the elements' crystals, with no correction. The quench is many orders of magnitude faster than any real melt's, and the glass has no hydrogen or pores, so a deposited film may be denser or lighter. This composition may crystallise or unmix when it is really melted. In tests r²SCAN-D3 lowered the potential's resting cells by 20 to 75 meV/atom, so the potential's structures are approximate.", "check_against_measurements": {"summary": "This method's density was compared with 44 bulk chalcogenide glasses. It was 5% low on average and 12% low at worst, and a change between any two was off by 4.4% (root mean square). Between like glasses of one series it did no better than keeping the volume of an atom constant. The error follows the composition, for a reason that is unchecked. Ge–As–Se glasses with at most 25% Ge and at least 60% Se were 6 to 10% too light and GeS₂ 12%, while selenides with 33 to 40% Ge were within 2%, glasses with Ga within about 3%, and tellurides 0 to 5% too light. The number density is the same quantity over the known mean mass, so it has the same errors. No deposited film was compared, and nor was any gap, formation energy or coordination number.", "properties": {"density": {"bar": "met", "least_change_taken_as_resolved": "13%"}, "number density": {"bar": "met", "least_change_taken_as_resolved": "13%"}}}, "density_g_per_cm3": {"mean": 4.635, "standard_error": 0.007}, "atoms_per_nm3": {"mean": 29.949, "standard_error": 0.045}, "mean_coordination": {"mean": 2.697, "standard_error": 0.005}, "formation_energy_ev_per_atom": {"mean": -0.069, "standard_error": 0.004}, "r2scan_gap_ev": {"mean": 0.471, "standard_error": 0.08}, "r2scan_gap_without_tail_states_ev": {"mean": 1.125, "standard_error": 0.055}, "hse06_gap_ev": {"mean": 0.76, "standard_error": 0.097}, "hse06_gap_without_tail_states_ev": {"mean": 1.5, "standard_error": 0.066}, "each_glass_density_g_per_cm3": [4.641, 4.589, 4.624, 4.652, 4.654, 4.644, 4.674, 4.629, 4.64, 4.632, 4.629, 4.569, 4.64, 4.683, 4.629, 4.623], "neighbours": {"Ge": {"Ge": {"number": 0.324, "distance_angstrom": 2.531}, "Si": {"number": 0.007, "distance_angstrom": 2.441}, "Se": {"number": 1.13, "distance_angstrom": 2.434}, "Te": {"number": 2.344, "distance_angstrom": 2.676}}, "Si": {"Ge": {"number": 0.021, "distance_angstrom": 2.441}, "Si": {"number": 0.004, "distance_angstrom": 2.354}, "Se": {"number": 3.045, "distance_angstrom": 2.292}, "Te": {"number": 0.93, "distance_angstrom": 2.536}}, "Se": {"Ge": {"number": 1.081, "distance_angstrom": 2.434}, "Si": {"number": 0.932, "distance_angstrom": 2.292}, "Te": {"number": 0.031, "distance_angstrom": 2.619}}, "Te": {"Ge": {"number": 1.433, "distance_angstrom": 2.676}, "Si": {"number": 0.182, "distance_angstrom": 2.536}, "Se": {"number": 0.02, "distance_angstrom": 2.619}, "Te": {"number": 0.546, "distance_angstrom": 2.823}}}, "small_cells": {"asked": 6, "relaxed": 6, "with_hse06": 6, "whose_relaxation_ended_early": 0, "with_crystalline_order": 0}, "run_times": ["a learned potential's quench at 0.5 K/ps in LAMMPS, 4 melts to a run, 4 runs (399 to 401 atoms): 7,907 to 8,002 s each on 4 vCPUs (AMD EPYC).", "a learned potential's quench of 6 small cells in LAMMPS (80 atoms): 284 s on 4 vCPUs (AMD EPYC).", "r²SCAN-D3 relaxation, 6 runs (79 to 81 atoms): 139 to 500 s each on 16 vCPUs (AMD EPYC).", "r²SCAN-D3 single point, 6 runs (79 to 81 atoms): 10 to 16 s each on 16 vCPUs (AMD EPYC, Intel Xeon).", "HSE06 single point, 6 runs (79 to 81 atoms): 30 to 72 s each on 16 vCPUs (AMD EPYC, Intel Xeon)."]}